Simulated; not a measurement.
{"formula": "CsCl", "space_group": "Pm-3m", "property": "the optical frequencies, with the atoms that move in each", "method": {"name": "lattice dynamics at Γ, starting from the crystal as relaxed in LDA", "program": "our DFT code", "run_in": "LDA", "as_run": ["Our DFT code calculated the vibrations at Γ by perturbation theory in LDA, for the relaxed crystal."], "in_general": "The harmonic frequencies at the zone centre of the primitive cell are calculated in the ground state's own method and magnetic order, for a metal or an insulator. They leave out the longitudinal shift, anharmonicity and the rest of the zone, so they can't show that a crystal is stable. Against 15 or more crystals' measurements, r²SCAN's and HSE06's highest frequency was typically 2 or 3% off, more if soft. Our DFT code gives the force constants, or VASP the forces on displaced atoms, from which our own scripts take them. The scripts impose the crystal's symmetry and the acoustic sum rule, and find the modes."}, "notes": ["Our DFT code calculated the vibrations at Γ by perturbation theory in LDA, for the relaxed crystal."], "structure": {"cell": {"a": 3.97}, "sites": [["Cs", "1a", 0, 0, 0], ["Cl", "1b", 0.5, 0.5, 0.5]], "relaxed_in": "LDA", "starting_structure": "a measured one from the Crystallography Open Database"}, "values": {"lowest_optical_vibration_at_Γ_in_cm⁻¹": 111, "highest_vibration_at_Γ_without_the_longitudinal_shift_in_cm⁻¹": 111}, "notes_on_the_results": {"notes": ["Optical vibrations at Γ in cm⁻¹: 111 (×3). Its kinetic energy is 79% Cl and 21% Cs. In a polar crystal these are the transverse frequencies.", "Each element's frequency in cm⁻¹, if one of its atoms moved in every primitive cell, all in step, with the other atoms held, as a root mean square over sites and directions: Cs 51 and Cl 99. That leaves out the forces between an atom and its own copies, the nearest 4.0 Å away, so an atom that moved alone could be far faster. The root mean square of all the frequencies at Γ, with the three acoustic ones as zero, is 78 cm⁻¹."]}, "run_times": {"this_calculation": ["Our DFT code, LDA DFPT Γ-point phonons with their ground state (2 atoms, 128 k-points): 2 s on 4 vCPUs (Intel Xeon)."]}}